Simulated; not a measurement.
{"formula": "KNaRhO3", "space_group": "C2/m", "property": "band gap", "method": {"name": "HSE06, without phonons or spin–orbit coupling", "program": "The DFT code, with its own PAW data", "known_error": "In our one test on a magnet of a 4d or 5d metal HSE06's gap was about 2 eV wider than the measured one, and in 44 magnetic insulators of 3d metals it missed by 0.7 eV on average."}, "notes": ["An atomic sphere holds only a third to three quarters of a 4d or 5d ion's spin.", "The remaining notes are on the crystal's structure and ground state.", "Without a U, r²SCAN can turn an insulating oxide or halide with moments into a metal.", "r²SCAN can give a metal moments that are too large, or that the real one lacks, and can choose the wrong order."], "caution": "Some of these results are doubtful; see the notes after them.", "structure": {"cell": {"a": 5.531, "b": 9.481, "c": 5.954, "beta": 106.36}, "sites": [["K", "4g", 0, 0.3428, 0], ["Na", "2a", 0, 0, 0], ["Na", "2d", 0, 0.5, 0.5], ["Rh", "4h", 0, 0.1669, 0.5], ["O", "4i", 0.1751, 0, 0.6912], ["O", "8j", 0.2446, 0.3175, 0.6834]], "relaxed_in": "r²SCAN", "starting_structure": "a calculated one from the Open Quantum Materials Database"}, "values": {"band_gap_eV": 0.97, "gap_type": null, "least_direct_gap_eV": null, "sizes_of_the_largest_moments_within_atomic_spheres_μB": {"Rh": 0.58, "O": 0.12}}, "ground_state": {"method": "r²SCAN", "program": "dft", "energy_above_hull_meV_per_atom": 20, "band_gap_eV": 0.0, "magnetic_order": "ferromagnetic", "kind_of_order_is_decided_in_this_method": false}, "notes_on_the_results": {"notes": ["By itself the majority spin has a gap of 3.23 eV, and the minority spin one of 0.97.", "The band edges were sought over the whole zone, but the least direct gap wasn't.", "HSE06's state is the lowest that the DFT code found in a search among other orbitals, spin states and valences, in the ground state's cell and magnetic order.", "It lies 8.0 meV per atom below the state that HSE06 reaches without a search, which over the whole zone has no gap, or one under 0.05 eV.", "Its orbitals appear to be complex ones, which carry currents even without spin–orbit coupling, since the DFT code gave up the symmetry between k and −k for them.", "Exact exchange can favour those in a structure that is held symmetric, whereas a distortion might favour real orbitals, with another gap.", "The DFT code warns that a still lower state of the electrons may exist.", "The search can miss a lower state, and doesn't try orders of the charges or orbitals that need a larger cell.", "The gap is from a k-mesh of 96 points, and changes by under 1% on one of 264.", "HSE06 can hold up moments and open a false gap in a compound of a 4d or 5d metal that is really a metal, as many ruthenates and molybdates are.", "The structure was relaxed as a metal's, since r²SCAN leaves it no gap.", "The remaining notes are on the crystal's structure and ground state.", "The magnetic order is undecided, since the lowest states are too close to rank with confidence.", "The ground state leaves out spin–orbit coupling, which is strong on Rh, and can change or remove the moments, and with them the order and any gap."]}, "run_times": {"this_property": ["HSE06 single point (12 atoms, 96 k-points, spin-polarised): 41 s on 16 vCPUs (Intel Xeon).", "HSE06 search for a lower state of the electrons (12 atoms, 96 k-points, spin-polarised): 21 min on 16 vCPUs (Intel Xeon).", "HSE06 single point with a search for the band edges (12 atoms, 96 k-points, spin-polarised): 4.6 min on 16 vCPUs (Intel Xeon).", "HSE06 single point with a search for the band edges, on a denser k-mesh (12 atoms, 264 k-points, spin-polarised): 6.8 min on 16 vCPUs (Intel Xeon).", "HSE06 single point, repeated for the band edges of the state without a search (12 atoms, 96 k-points, spin-polarised): 52 s on 16 vCPUs (Intel Xeon).", "HSE06 single point for the band edges of the state without a search (12 atoms, 96 k-points, spin-polarised): 46 s on 16 vCPUs (Intel Xeon).", "Together these used 9.3 vCPU-hours."]}}